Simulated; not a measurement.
{"formula": "Hf3NiPd3As4", "space_group": "Pm", "property": "lattice thermal conductivity", "of": {"temperature_K": 600}, "method": {"name": "the phonons' Boltzmann equation with three-phonon, four-phonon and isotope scattering but none by electrons, and wave-like tunnelling between branches, on forces from r²SCAN", "program": "The DFT code, phono3py 4.13 and FourPhonon 1.3, with our own scripts for the force constants", "known_error": "In our test of r²SCAN near 300 K on 7 crystals with such strongly damped phonons, it was typically a factor of 1.4 from the measured value, and mostly too low. None of those was a metal or a magnet, or held hydrogen."}, "notes": ["Ni and Pd are ordered here on sites with like surroundings, over which a real sample may mix them at random. The conductivity is the ordered model's. Scattering by disorder is left out, so the disordered alloy's may be several times lower, above all where it mixes unlike masses.", "The conductivity is a mean over directions, for the perfect lattice as it is at 0 K, whether or not that survives to this temperature.", "The force constants were fitted to the forces in 142 randomly displaced supercells, without the long-range forces of Born charges, which need a gap.", "In r²SCAN the crystal has no gap, or one of under 0.1 eV. Heat that electrons carry, which is most of a good metal's, is left out, and so is their scattering of phonons. In our test, InAs, InSb and black phosphorus, whose calculated gaps are under 0.1 eV, came within 13% of their measured conductivities. Cu, TiC and θ-TaN came within 15% of the lattice's part in published calculations that have that scattering, but W was 4 times as high. Al was about 2 to 3.5 times as high as published even without it. TiN, HfN, TaC and NbC, which were checked for their high values, were 4 to 9 times as high as published lattice parts.", "The strongest bonds set the cubic forces' share, which says little of a loosely held atom.", "The carriers' medians are weighted by the heat that each mode carries, and that of the free path needn't be the product of the other two. These medians follow whichever modes still carry the heat, so more scattering can raise them.", "Branches are counted from the lowest at each wavevector.", "The phonons' mesh has 819 wavevectors, and a listed mode's share of the heat is that of all its equivalent wavevectors together. The modes nearest Γ also stand for the longer waves that the mesh misses, so their shares, and those of the lowest frequencies, depend on the mesh.", "Tunnelling between branches is in the conductivity, and is left out of the shares of the heat and of the medians.", "An element's sites are numbered in the order in which the structure lists them.", "The heat capacity and the diffusivity too are the vibrations' alone.", "The supercells' electrons are smeared by 0.2 eV, which weakens any anomaly that comes from the Fermi surface.", "Wavevectors q are in the reciprocal axes of the conventional cell.", "The values leave out spin–orbit coupling."], "caution": "Some of these results are doubtful; see the notes after them.", "structure": {"cell": {"a": 6.555, "b": 3.865, "c": 7.588, "beta": 89.95}, "sites": [["Hf", "1a", 0, 0, 0], ["Hf", "1a", 0.4948, 0, 0.1273], ["Hf", "1b", 0.575, 0.5, 0.5077], ["Ni", "1b", 0.6666, 0.5, 0.8751], ["Pd", "1a", 0.4121, 0, 0.757], ["Pd", "1a", 0.8849, 0, 0.3851], ["Pd", "1b", 0.1843, 0.5, 0.2586], ["As", "1a", 0.2883, 0, 0.4465], ["As", "1a", 0.8027, 0, 0.7053], ["As", "1b", 0.2776, 0.5, 0.9331], ["As", "1b", 0.779, 0.5, 0.1776]], "relaxed_in": "r²SCAN", "starting_structure": "a calculated one from the Open Quantum Materials Database"}, "values": {"conductivity_W_per_m_K": 1.5, "conductivity_by_axis_W_per_m_K": {"a": 1.1, "b": 1.7, "c": 1.5}, "isotopically_pure_conductivity_W_per_m_K": 1.5, "conductivity_in_100_nm_grains_W_per_m_K": 1.1, "conductivity_by_axis_within_one_100_nm_grain_W_per_m_K": {"a": 0.89, "b": 1.4, "c": 1.2}, "frequency_below_which_heat_is_carried_in_100_nm_grains_cm-1": {"50%": 46, "90%": 89}, "percent_of_heat_by_the_lowest_three_branches_in_100_nm_grains": 80, "lattice_thermal_diffusivity_mm2_per_s": 0.62, "isochoric_heat_capacity_MJ_per_m3_K": 2.34, "heat_carriers": {"median_free_path_nm": 19, "median_speed_km_per_s": 2.2, "median_lifetime_ps": 7.6, "percent_of_heat_capacity_that_carries_half_the_heat": 0.51}, "frequency_below_which_heat_is_carried_cm-1": {"50%": 41, "90%": 82}, "percent_of_heat_by_frequency_cm-1": {"0 to 20": 11, "20 to 40": 38, "40 to 60": 27, "60 to 80": 13, "80 to 100": 6, "100 to 120": 2, "over 120": 3}, "percent_of_heat_by_branch": {"1": 27, "2": 25, "3": 33, "4": 4, "5": 3, "6": 2, "7 to 33": 7}, "modes_that_carry_the_most_heat": [{"branch": 3, "at": "q = (0, 0, 1/7)", "equivalent_wavevectors": 2, "frequency_cm-1": 30, "speed_km_per_s": 4.7, "lifetime_ps": 24, "percent_of_heat": 4.2}, {"branch": 3, "at": "q = (0, 1/13, 0)", "equivalent_wavevectors": 2, "frequency_cm-1": 29, "speed_km_per_s": 4.3, "lifetime_ps": 25, "percent_of_heat": 4.0}, {"branch": 3, "at": "q = (0, 1/13, 1/7)", "equivalent_wavevectors": 4, "frequency_cm-1": 42, "speed_km_per_s": 4.3, "lifetime_ps": 12, "percent_of_heat": 3.2}, {"branch": 3, "at": "q = (1/9, 0, 0)", "equivalent_wavevectors": 2, "frequency_cm-1": 24, "speed_km_per_s": 4.1, "lifetime_ps": 23, "percent_of_heat": 2.5}, {"branch": 3, "at": "q = (1/9, 1/13, 0)", "equivalent_wavevectors": 4, "frequency_cm-1": 40, "speed_km_per_s": 4.3, "lifetime_ps": 9.3, "percent_of_heat": 2.3}, {"branch": 3, "at": "q = (1/9, 1/13, 1/7)", "equivalent_wavevectors": 4, "frequency_cm-1": 48, "speed_km_per_s": 4.1, "lifetime_ps": 8.5, "percent_of_heat": 1.7}, {"branch": 2, "at": "q = (0, 0, 1/7)", "equivalent_wavevectors": 2, "frequency_cm-1": 15, "speed_km_per_s": 2.3, "lifetime_ps": 42, "percent_of_heat": 1.7}, {"branch": 3, "at": "q = (1/9, 0, −1/7)", "equivalent_wavevectors": 2, "frequency_cm-1": 36, "speed_km_per_s": 4.2, "lifetime_ps": 15, "percent_of_heat": 1.7}], "heat_capacity_weighted_anharmonic_linewidth_percent_of_frequency": 4.2, "cubic_forces_at_classical_thermal_displacements_percent_of_harmonic": 25, "four_phonon_percent_of_heat_carrying_phonons_scattering": 10, "tunnelling_percent_of_conductivity": 13}, "ground_state": {"method": "r²SCAN", "program": "dft", "energy_above_hull_meV_per_atom": 13, "magnetic_order": "none"}, "notes_on_the_results": {"notes": ["The conductivity would be 10% higher without four-phonon scattering, and unchanged in the relaxation-time approximation.", "Our own correction for the longest sound waves, which phono3py's mesh samples poorly, gives 14% of the conductivity.", "The grains' walls are taken to scatter every phonon. The conductivity in grains includes 0.20 W/(m K) of tunnelling, which was calculated again with the walls' scattering added to the modes' widths. The values by axis within one grain include tunnelling.", "Tunnelling isn't calculated again for the mean values without four-phonon scattering and with one isotope of each element, but is held at 0.20 W/(m K).", "By the fitted force constants, the lowest optical mode at Γ is 72 cm⁻¹, with 42% of its kinetic energy on Hf (20% on Hf2 and 15% on Hf1), 28% on As (11% on As3) and 23% on Pd (14% on Pd2); and the lowest mode of the waves that double the cell, at q = (0, 0, 1/2), is 43 cm⁻¹, moving the atoms mostly along b, with 44% of its kinetic energy on Hf (21% on Hf1 and 19% on Hf2), 34% on Pd (16% on Pd2 and 14% on Pd3) and 21% on As. A mode can be low because its atoms are heavy, so these shares needn't show which atom is held most loosely.", "At 600 K its phonons are strongly damped. Heat then also shifts their frequencies, which is left out, and can change the value by a third or more.", "A separate calculation of its harmonic spectrum, by frozen waves, found no imaginary mode at its own wavevectors."]}, "run_times": {"this_property": ["Drawing of randomly displaced supercells: 2 s on 4 vCPUs (AMD EPYC).", "r²SCAN single point, 146 runs: from 20 s (33 atoms, 36 k-points) to 4.9 min (55 atoms, 4×4×4 k-mesh) on 16 vCPUs, summing to 2.6 h.", "phono3py and FourPhonon, phonon Boltzmann transport with three-phonon scattering and randomly sampled four-phonon processes, after a fit of force constants to given forces (11 atoms, 819 three-phonon q-points): 5.8 min on 16 vCPUs (AMD EPYC).", "Together these used 44 vCPU-hours."]}}